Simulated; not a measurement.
{"guest": "F", "face": "δ-Ni₂Si(100)", "about": "F in place of Si, from the face inwards. That bears on whether it gathers at the face of a growing film of Ni2Si, or is buried in it. The face was cut from the crystal with a = 5.02, b = 3.71, c = 7.04 Å, with Ni outermost.", "method": "Plane-wave PAW DFT in VASP 6.6.1, with its usual datasets at 450 eV. rev-vdW-DF2 made the structures, from the proposals of the learned potential PET-MAD. RPBE, BEEF-vdW and r²SCAN+rVV10 are single points on those, with all lengths scaled to each one's own lattice. The face is an ideal one, in a small cell with no other defect, and energies are electronic unless they say otherwise. The slab is Ni40Si20, 11.9 Å thick with its lowest 24 atoms held, in a cell of 0.52 nm² by 25.6 Å. Its k-mesh is 3×3 for structures and 4×5 shifted for energies, which are extrapolated from a Gaussian smearing of 0.2 eV, and have a dipole correction. The slab's runs have no spin, and each state was tested for a magnet from one start in rev-vdW-DF2. As the clean slab relaxed, an atom moved by 0.44 Å from the ideal cut. Against rev-vdW-DF2's, lengths are +1.2% in RPBE, +0.7% in BEEF-vdW, -0.9% in r²SCAN+rVV10. The guest is counted from HF less ½ H2, in the gas, and the atom that it replaces from solid Si, which needn't be in equilibrium with this compound.", "search": "One Si atom was replaced in each of 3 of its planes. At each site, PET-MAD relaxed 32 starts up to 1.5 Å off the site, and DFT the lowest one or two that stayed within 2.4 Å of it and left the other atoms on theirs. Any structure in which whole planes of the film had slid was set aside, even if lower, since these values are for the unfaulted film. The guest may be lower between the atoms, on top of the face, or where a neighbour has filled the site, none of which is sought here, and nor is any barrier.", "known_errors": ["Our check against measurements, mostly quoted ones, had only lone atoms in pure metals, with no halogen and only two on a lattice site. It added the interstitials' zero-point energies. For the deepest H's energy against the enthalpy of solution in the bulk, in 14 cases (H), rev-vdW-DF2 was off by a mean 0.11 eV (24% of their mean size), and by 21% in the changes between them, which met our mark. The first figure is 42% in RPBE, 52% in BEEF-vdW and 23% in r²SCAN+rVV10. For the face's state against the deepest, beside the enthalpy of segregation, in 15 cases (C, S, Si and H), rev-vdW-DF2 was off by a mean 0.29 eV (23% of their mean size), and by 56% in the changes between them, which missed our mark. The first figure is 25% in RPBE, 25% in BEEF-vdW and 30% in r²SCAN+rVV10. Those on a lattice site were off by 0.70 eV (50%) and 0.75 eV (79%), against measurements that we had marked beforehand as weak.", "In random samples, the differences between a case's states and tops moved by a mean 0.01 eV (1% of their mean size) and at most 0.10 eV, in 174 cases, with two more k-points each way in rev-vdW-DF2. Lone atoms' formation energies then moved by a mean 0.01 eV (1% of their mean size) and at most 0.14 eV, in 171 cases. The Bader charges' grid wasn't tested.", "Our DFT code, a second code with its own datasets, differed on the energies between states and tops by a mean 0.02 eV (1% of their mean size) and at most 0.14 eV, in 122 cases, and in r²SCAN+rVV10 by a mean 0.02 eV (1% of their mean size) and at most 0.15 eV, in 122 cases. It didn't repeat the formation energies.", "On lattice sites, a larger slab moved those differences in rev-vdW-DF2 by a mean 0.11 eV (13% of their mean size) and at most 0.53 eV, in 18 cases, and the formation energies by a mean 0.09 eV (5% of their mean size) and at most 0.59 eV, in 20 cases.", "Between the atoms, a larger slab moved those differences in rev-vdW-DF2 by a mean 0.08 eV (4% of their mean size) and at most 0.37 eV, in 9 cases, and the formation energies by a mean 0.05 eV (4% of their mean size) and at most 0.20 eV, in 9 cases.", "With three times the starts, on the same potential, 1 of 119 states and 1 of 15 tops were new or over 0.05 eV lower."], "sites": [{"site_under_the_outermost_atoms_Å": 0.6, "the_guest_lies": "beside or over the vacancy, rather than in it", "formation_energy_eV": {"rev-vdW-DF2": 1.87, "RPBE": 1.97, "BEEF-vdW": 1.67, "r²SCAN+rVV10": 1.83, "range": "0.30 eV, 16% of their mean size", "signs": "agree"}, "energy_over_that_at_3.5_Å_eV": {"rev-vdW-DF2": -2.07, "RPBE": -2.17, "BEEF-vdW": -2.17, "r²SCAN+rVV10": -2.23, "range": "0.16 eV, 7% of their mean size", "signs": "agree"}, "in_rev-vdW-DF2": {"move_off_the_site_Å": 1.64, "height_over_the_clean_face's_outermost_atoms_Å": 0.85, "nearest_neighbours_Å": {"Ni": [1.97, 1.97]}, "bader_charge_e": -0.68, "largest_move_of_a_film_atom_Å": 0.16, "it_and_its_neighbours_Å": "F 0.00 0.00 0.85; Ni 0.36 -1.73 -0.02; Ni -1.22 1.28 -0.02"}}, {"site_under_the_outermost_atoms_Å": 3.1, "the_guest_lies": "in the site", "formation_energy_eV": {"rev-vdW-DF2": 4.11, "RPBE": 4.29, "BEEF-vdW": 3.93, "r²SCAN+rVV10": 4.25, "range": "0.36 eV, 9% of their mean size", "signs": "agree"}, "energy_over_that_at_3.5_Å_eV": {"rev-vdW-DF2": 0.17, "RPBE": 0.14, "BEEF-vdW": 0.09, "r²SCAN+rVV10": 0.19, "range": "0.10 eV, 68% of their mean size", "signs": "agree"}, "in_rev-vdW-DF2": {"move_off_the_site_Å": 0.12, "height_over_the_clean_face's_outermost_atoms_Å": -3.15, "nearest_neighbours_Å": {"Ni": [2.22, 2.23, 2.35, 2.35, 2.43, 2.46, 2.51, 2.58, 2.7, 2.7]}, "bader_charge_e": -0.73, "largest_move_of_a_film_atom_Å": 0.19, "it_and_its_neighbours_Å": "F 0.00 0.00 -3.15; Ni 2.00 0.95 -3.05; Ni -1.92 0.95 -3.75; Ni -0.22 -2.27 -3.73; Ni -0.29 1.88 -1.75; Ni -0.29 -0.26 -5.54; Ni 1.46 -1.43 -1.77; Ni -2.06 -1.18 -2.33; Ni 0.25 2.23 -4.42; Ni 2.05 -1.20 -4.42; Ni -0.38 -0.29 -0.48"}}, {"site_under_the_outermost_atoms_Å": 3.5, "the_guest_lies": "in the site", "formation_energy_eV": {"rev-vdW-DF2": 3.94, "RPBE": 4.14, "BEEF-vdW": 3.84, "r²SCAN+rVV10": 4.05, "range": "0.30 eV, 8% of their mean size", "signs": "agree"}, "in_rev-vdW-DF2": {"move_off_the_site_Å": 0.41, "height_over_the_clean_face's_outermost_atoms_Å": -3.47, "nearest_neighbours_Å": {"Ni": [2.07, 2.11, 2.21, 2.24, 2.44]}, "bader_charge_e": -0.72, "largest_move_of_a_film_atom_Å": 0.33, "it_and_its_neighbours_Å": "F 0.00 0.00 -3.47; Ni 1.97 0.63 -3.63; Ni -0.33 -0.61 -1.48; Ni -0.44 1.64 -4.88; Ni -2.09 0.66 -3.02; Ni 0.11 2.12 -2.26"}}], "doubts": ["Some of these results are doubtful; see the notes after them."], "notes_on_the_results": {"doubts": ["The clean slab may be a magnet, as its test with spin gave no usable energy."]}, "run_times": ["rev-vdW-DF2 single points on a crystal at several volumes in VASP, 2 runs (2 to 12 atoms): 395 to 1,033 s each on 16 vCPUs (AMD EPYC).", "RPBE single points on a crystal at several volumes in VASP, 2 runs (2 to 12 atoms): 23 to 621 s each on 16 vCPUs (AMD EPYC).", "BEEF-vdW single points on a crystal at several volumes in VASP, 2 runs (2 to 12 atoms): 395 to 1,097 s each on 16 vCPUs (AMD EPYC).", "r²SCAN+rVV10 single points on a crystal at several volumes in VASP, 2 runs (2 to 12 atoms): 367 to 1,146 s each on 16 vCPUs (AMD EPYC).", "a search with the learned potential PET-MAD, 4 runs (60 atoms): 59 to 97 s each on 16 vCPUs (AMD EPYC).", "rev-vdW-DF2 relaxation of a slab in VASP, with the learned potential PET-MAD choosing the steps, 7 runs (60 atoms): 646 to 1,276 s each on 16 vCPUs (AMD EPYC, Intel Xeon).", "rev-vdW-DF2 single point on a slab in VASP, with Bader's charges by critic2, 5 runs (60 atoms): 460 to 932 s each on 16 vCPUs (AMD EPYC).", "RPBE, BEEF-vdW and r²SCAN+rVV10 single points on a slab in VASP, 4 runs (60 atoms): 2,568 to 3,356 s each on 16 vCPUs (AMD EPYC, Intel Xeon).", "rev-vdW-DF2 test for spin in VASP, 4 runs (60 atoms): 4,329 to 10,277 s each on 16 vCPUs (AMD EPYC, Intel Xeon).", "rev-vdW-DF2 relaxation of a molecule, and its single points in four functionals, in VASP, 2 runs (2 atoms): 132 to 278 s each on 16 vCPUs (AMD EPYC, Intel Xeon)."]}